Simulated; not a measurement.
{"step": "HCOOH* → HCO* + OH*", "covered_by": "CO*, 6 in the cell, or 6.0 a nm²", "face": "Rh(111)", "about": "Part of a network of reactions for the thermal atomic layer deposition of Rh on itself. The slab was cut from the crystal at rev-vdW-DF2's lattice (a = 3.811 Å), and is 6.6 Å thick, with its lowest 50% of atoms held. In rev-vdW-DF2's tests of this slab with Cl, CO and an adatom, a finer k-mesh than the energies' moved an energy of adsorption by up to 0.01 eV (0.6%), a wider cell (where the site was the same) by 0.04 eV (2.1%), and more held layers by 0.06 eV (3.0%), where the percentages are of those energies' mean size. The clean slab has no moment in rev-vdW-DF2, but r²SCAN+rVV10 has a magnetic state that is 3 meV an atom lower, which isn't used.", "method": "Plane-wave PAW DFT in our DFT code. rev-vdW-DF2 made the structures and vibrations, from starts that learned potentials proposed, and r²SCAN+rVV10, optB88-vdW and RPBE are single points on those structures. optB88-vdW is close kin to rev-vdW-DF2, so their agreement shows little. RPBE has no dispersion, so it binds large fragments too weakly, to the slab and to each other. A star marks what is adsorbed. Energies are electronic, with no zero-point energy unless they say so. PET-MAD ran with D3 dispersion. The slab is Rh64, with its lowest 32 atoms held, in a cell of 1.01 nm² by 22.5 Å, with a dipole correction. Its k-mesh is 2×2 shifted for structures and 3×3 shifted for energies, which are extrapolated from a Gaussian smearing of 0.2 eV. Each energy had a search for lower electronic states. rev-vdW-DF2's also tested for a magnet, and the other methods have spin only where it found one. In a bond or a structure the slab's atoms are marked (s) and the layer's (l), and z is from the slab's highest atom under the layer alone. Atoms count as bonded within 1.22 times the sum of their covalent radii plus 0.1 Å, and hollows of different stacking aren't told apart. Wavenumbers are with the slab held still, so by the reduced mass the stretch of a bond to one of its atoms is too low, by up to about half where that atom is much the lighter. The layer is held still too, so the stretch of a heavy atom's bond to one of its light atoms can be several times too low. The layer's copies are spectators, and whatever the equation names is added to them. Every structure has that same count, which stay whole on the slab but are arranged anew, and its energy is taken against the layer alone, as its own search arranged it, which needn't be the lowest way. What is added can squeeze the spectators into the rest of a small cell, which can cost more than on a wide face at this coverage. Only a metal atom that is added, bare or in a complex, may bond to spectators, and not if one of its ligands is their like. Any other bond to one counts as another species, and so as another step. Whether such a layer would form, or last at a process's temperature, isn't tested here. Each reactant and product is at its lowest found, in a cell of its own with the whole layer.", "the_layer_alone_in_rev-vdW-DF2": {"copies_by_their_bonds": {"C to 3 Rh": 6}}, "search": "The learned potential PET-MAD began 18 scans and 40 guesses with the bonds half made, tried tops in 64 further arrangements of the spectators, and refined the lowest. DFT tried 3 of its lowest paths, and a lower one may exist. Moves between sites, of the spectators too, are taken to be faster than the step.", "known_errors": ["Against 15 barriers of small molecules on Ru, Rh, Ir and NiAl, derived from measurements (three are those of functionals that match molecular beams, one of them RPBE), the mean absolute error was 0.41 eV (46% of the mean size) in rev-vdW-DF2, 0.50 (55%) in r²SCAN+rVV10, 0.35 (39%) in optB88-vdW and 0.16 (18%) in RPBE. On average rev-vdW-DF2 put the 7 from the gas 0.56 eV (77%) too low, the 5 splittings on the surface 0.29 eV (31%) too low and the 3 recombinations 0.28 eV (22%) too high. In rev-vdW-DF2, 29 differences between them of over 0.2 eV (0.87 on average) were 58% off, and 86% had the right sign. So rev-vdW-DF2 missed our pass mark (0.2 eV and 25%, with differences under 50% off and 85% right in sign). RPBE met it. Trends between faces are barely tested. No measured case had a halogen, a precursor or a large ligand, or was on Mo or a silicide.", "That check is of clean faces. Among spectators only two values were checked, water's binding among O on Ru and CO's barrier to burning among O on Rh (with 0.44 of a layer, against the measured 0.5), and the mean absolute error was 0.18 eV (20% of the mean size) in rev-vdW-DF2, 0.33 (37%) in r²SCAN+rVV10, 0.18 (21%) in optB88-vdW and 0.27 (30%) in RPBE. These are too few for a pass.", "A lower arrangement may exist. A fragment that is no step's reactant has seldom had such a start.", "Of 161 random states and tops on covered faces, a search twice as long from another seed found one lower by over 0.1 eV for 29 (18%), by 1.12 eV at most, and only a higher one for 25. It found one for 1 of the 2 that had none.", "In 14 random cases with no spin in the narrower cells, VASP's r²SCAN+rVV10 gave the saddles' heights over their two ends within 0.008 eV of this program's on average (1.0% of their mean size), and 0.04 eV at worst."], "outcome": "The top is a saddle that was converged on DFT's forces, with a negative curvature along its mode. DFT relaxations from its two sides gave the structures before and after it. Those could stop at 0.05 eV/Å, so either may be a shelf and no true minimum.", "top_above_the_reactants_eV": {"covered": {"rev-vdW-DF2": 0.78, "r²SCAN+rVV10": 0.71, "optB88-vdW": 0.73, "RPBE": 1.08, "range": "0.37 eV, 45% of their mean size (0.07 eV without RPBE)"}}, "top_above_the_free_molecule_eV": {"covered": {"rev-vdW-DF2": -0.22, "r²SCAN+rVV10": -0.51, "optB88-vdW": -0.33, "RPBE": 0.86, "range": "1.37 eV, 285% of their mean size (0.29 eV without RPBE)", "signs": "differ, but only by RPBE's"}, "clean": {"rev-vdW-DF2": -0.22, "r²SCAN+rVV10": -0.48, "optB88-vdW": -0.27, "RPBE": 0.71}}, "top_above_the_products_eV": {"covered": {"rev-vdW-DF2": 0.62, "r²SCAN+rVV10": 0.71, "optB88-vdW": 0.53, "RPBE": 0.47, "range": "0.24 eV, 41% of their mean size (0.18 eV without RPBE)"}, "clean": {"rev-vdW-DF2": 0.56, "r²SCAN+rVV10": 0.67, "optB88-vdW": 0.5, "RPBE": 0.4}}, "reaction_energy_eV": {"covered": {"rev-vdW-DF2": 0.16, "r²SCAN+rVV10": -0.01, "optB88-vdW": 0.2, "RPBE": 0.61, "range": "0.62 eV, 253% of their mean size (0.21 eV without RPBE)", "signs": "too near zero to tell"}}, "rise_of_the_top_from_the_clean_face_eV": {"rev-vdW-DF2": 0.0, "r²SCAN+rVV10": -0.03, "optB88-vdW": -0.06, "RPBE": 0.16, "range": "0.22 eV, of values near zero (0.06 eV without RPBE)", "signs": "differ, but only by RPBE's"}, "rates": {"about": "By transition-state theory, at kT/h over the highest in free energy of the top and the two sides, with no tunnelling, diffusion or count of equivalent paths. Where two fragments meet, a constant is per site, and is to be multiplied by both coverages. The adsorbate's atoms vibrate harmonically on a rigid slab, with imaginary modes and those under 50 cm⁻¹ raised to that, which understates the entropy of what is loosely bound. They leave out the layer's own vibrations and the entropy of its arrangements.", "°C": [200, 300, 400], "forward": {"rev-vdW-DF2_zero_point_change_to_the_top_eV": -0.1, "rev-vdW-DF2_prefactor_over_the_top_at_300_°C_per_s": "2.5e+11", "log10_rate_constant_per_s": {"rev-vdW-DF2": [4.2, 5.5, 6.4], "r²SCAN+rVV10": [4.9, 6.1, 6.9], "optB88-vdW": [4.7, 5.9, 6.7], "RPBE": [1.0, 2.9, 4.2], "range": [3.9, 3.2, 2.7], "range_without_RPBE": [0.7, 0.6, 0.5]}}, "backward": {"rev-vdW-DF2_zero_point_change_to_the_top_eV": 0.01, "rev-vdW-DF2_prefactor_over_the_top_at_300_°C_per_s": "6.4e+12", "log10_rate_constant_per_s": {"rev-vdW-DF2": [6.1, 7.3, 8.1], "r²SCAN+rVV10": [5.1, 6.5, 7.4], "optB88-vdW": [7.1, 8.1, 8.8], "RPBE": [7.7, 8.6, 9.2], "range": [2.6, 2.1, 1.8], "range_without_RPBE": [2.0, 1.6, 1.4]}}, "from_the_gas": {"about": "Of an ideal gas that is trapped at every collision, and then either leaves or takes this step, on 15 sites a nm². It assumes a free way to where the path begins, which may be a ready hole in the layer, so the real chance may be orders of magnitude lower.", "collisions_per_site_and_s_at_10_Pa": [12000.0, 11000.0, 10000.0], "log10_chance_per_collision_if_the_way_in_is_free": {"rev-vdW-DF2": [-2.2, -2.5, -2.7], "r²SCAN+rVV10": [0.0, -0.3, -0.6], "optB88-vdW": [-1.0, -1.5, -1.9], "RPBE": [-13.7, -12.0, -10.8], "range": [13.7, 11.7, 10.2], "range_without_RPBE": [2.2, 2.2, 2.1]}}}, "in_rev-vdW-DF2": {"apart": {"HCOOH*": "O to 1 Rh", "HCO*": "C to 2 Rh; O to 1 Rh", "OH*": "O to 3 Rh"}, "along_the_path": {"before": {"eV_against_the_top_on_the_structures_mesh": -0.27, "parting_C2–O4_Å": 1.47, "bonded": "O to 1 Rh (×2); C to 1 Rh"}, "top": {"eV_against_the_top_on_the_structures_mesh": 0.0, "parting_C2–O4_Å": 2.03, "bonded": "O to 1 Rh (×2); C to 1 Rh"}, "after": {"eV_against_the_top_on_the_structures_mesh": -0.41, "parting_C2–O4_Å": 3.37, "bonded": "O to 1 Rh; C to 1 Rh; O to 2 Rh"}}, "at_the_top": {"bonds_to_the_slab_Å": {"O1–Rh(s)": [2.13], "C2–Rh(s)": [2.01], "O4–Rh(s)": [2.02]}, "own_bonds_Å": {"O1–C2": 1.25, "C2–H3": 1.11, "O4–H5": 0.98}, "bader_charge_e": -0.45, "bader_charges_e": {"O1": -1.03, "C2": 0.81, "H3": 0.14, "O4": -0.92, "H5": 0.56}, "work_function_eV": {"the_layer_alone": 6.9, "with_it": 6.49}, "wavenumbers_cm-1": "255i 119 148 207 339 366 435 524 594 823 852 1122 1383 2930 3539", "to_the_nearest_spectators_Å": ["H5–O(l) 2.51", "O1–C(l) 3.13", "H3–O(l) 3.25"], "structure_Å": "O1 0.00 0.00 1.93; C2 0.34 1.20 1.81; H3 0.71 1.78 2.68; O4 -1.46 2.15 1.86; H5 -2.07 1.57 2.37; Rh(s) -0.37 -0.49 -0.11; Rh(s) 0.89 1.81 -0.02; Rh(s) -1.77 1.90 -0.12; O(l) -4.28 0.40 2.49; C(l) -1.84 -2.53 1.84; O(l) 3.60 3.27 2.57"}}, "doubts": ["The barrier to getting through the layer from the gas has no estimate here, and may be what limits this step.", "Some of these results are doubtful; see the notes after them."], "notes_on_the_results": {"doubts": ["In rev-vdW-DF2 1 of 3 starts of HCO* on the clean face didn't stay as they were. The lowest of those became CO* + H*, 1.05 eV below the given state, which may be short-lived."]}, "run_times": ["a search for a fragment's layers with the learned potential PET-MAD (104 atoms): 1,546 s on 16 vCPUs (AMD EPYC).", "anneals by molecular dynamics, and relaxations with a learned potential, and not DFT (76 atoms): 81 s on one shared H100.", "relaxations with a learned potential, and not DFT (76 atoms): 2 s on one shared H100.", "rev-vdW-DF2 relaxation of a slab in our DFT code, 4 runs (76 atoms): 43 to 188 s each on 16 vCPUs (AMD EPYC).", "rev-vdW-DF2 single point on a slab in our DFT code, with a search for lower electronic states, 4 runs (76 to 81 atoms): 33 to 547 s each on 16 vCPUs (AMD EPYC, Intel Xeon).", "a search for a fragment's poses with the learned potential PET-MAD (69 atoms): 564 s on 16 vCPUs (AMD EPYC).", "a search for a step's saddles with the learned potential PET-MAD, 2 runs (69 to 81 atoms): 431 to 1,079 s each on 16 vCPUs (AMD EPYC, Intel Xeon).", "a search for a fragment's poses among spectators with the learned potential PET-MAD (81 atoms): 527 s on 16 vCPUs (Intel Xeon).", "rev-vdW-DF2 search for a saddle and its ends in our DFT code, with the learned potential PET-MAD choosing the steps (81 atoms): 502 s on 16 vCPUs (AMD EPYC).", "r²SCAN+rVV10 single point on a slab in our DFT code, with a search for lower electronic states, 2 runs (76 to 81 atoms): 191 to 474 s each on 16 vCPUs (AMD EPYC, Intel Xeon).", "optB88-vdW single point on a slab in our DFT code, with a search for lower electronic states, 2 runs (76 to 81 atoms): 56 to 109 s each on 16 vCPUs (AMD EPYC, Intel Xeon).", "RPBE single point on a slab in our DFT code, with a search for lower electronic states, 2 runs (76 to 81 atoms): 45 to 87 s each on 16 vCPUs (AMD EPYC, Intel Xeon).", "rev-vdW-DF2 force constants of an adsorbate by finite differences in our DFT code (81 atoms): 440 s on 16 vCPUs (AMD EPYC)."]}